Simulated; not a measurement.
{"formula": "Ba2Cu(BO3)2", "space_group": "C2/m", "property": "a calculation that gave no result", "of": {"calculation": "magnetocrystalline anisotropy", "settings": {"functional": "r2SCAN", "self-consistent": false}}, "method": {"name": "magnetocrystalline anisotropy, for the crystal as relaxed in r²SCAN+U (U = 3 eV on Cu)", "program": "dft"}, "notes": ["The remaining notes are on the crystal's structure and ground state.", "In our tests on ten oxides and oxychlorides of divalent Cu, the gap in r²SCAN with a U missed measured ones by 0.4 eV on average, and was from 1.0 too narrow to 0.4 too wide.", "r²SCAN+U can choose the wrong magnetic order, or give one to a crystal that really has none."], "caution": "The crystal's structure or ground state is in some doubt; see the notes after the results.", "structure": {"cell": {"a": 10.636, "b": 5.053, "c": 6.175, "beta": 115.51}, "sites": [["Ba", "4i", 0.1949, 0, 0.6949], ["Cu", "2a", 0, 0, 0], ["B", "4i", 0.4796, 0, 0.2232], ["O", "4i", 0.3419, 0, 0.1706], ["O", "8j", 0.0543, 0.2646, 0.2551]], "relaxed_in": "r²SCAN+U (U = 3 eV on Cu)", "starting_structure": "a calculated one from the Open Quantum Materials Database"}, "ground_state": {"method": "r²SCAN+U", "program": "dft", "energy_above_hull_meV_per_atom": 7, "magnetic_order": "antiferromagnetic"}, "notes_on_the_results": {"notes": ["The anisotropy is not settled, since second variation couldn't be solved, and self-consistent runs alone aren't made for an order of so low a symmetry. The finest k-mesh has 40 points, with a smearing of 0.05 eV.", "The remaining notes are on the crystal's structure and ground state.", "The crystal lies 7 meV per atom above another structure of this formula, one from the Materials Project in space group Pnma."]}, "run_times": {"this_calculation": ["r²SCAN single point with force-theorem magnetic anisotropy, stopped by an error (22 atoms, 40 k-points, spin-polarised): 23 s on 16 vCPUs (AMD EPYC).", "r²SCAN single point (22 atoms, 40 k-points, spin-polarised): 16 s on 16 vCPUs (AMD EPYC).", "pymatgen, Ewald sums of magnetic dipoles: 2 s on 4 vCPUs (Intel Xeon).", "Together these used 11 vCPU-minutes."]}}